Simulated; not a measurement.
{"formula": "Co2Se3", "space_group": "P-31c", "property": "magnetic ground state among collinear orders", "method": {"name": "r²SCAN", "program": "dft", "known_error": "On metals of V to Ni other than oxides and halides in our tests, it told rightly whether a magnet has a net moment or is an antiferromagnet in 82 of 96, made strong magnets' net moments 14% too large on average, and gave moments to 13 of 22 that have no magnetic order. Its competing phases and elements may have used any of our builds. Put on one zero, their energies agreed within 0.13 meV per atom in nine of ten, but about one magnetic run in fifty ended in another state."}, "notes": ["The moments are spins alone, and a site's is that within a sphere whose radius is about 0.4 of its atom's shortest bond.", "A label such as Co2 counts that element's sites, in the structure's order.", "Plain r²SCAN's moments in the antiferromagnetic metals that we tested were about right where the measured ones are large, but 1 to 2 μB too high where those are about 2 μB or less. Plain r²SCAN also gives moments, small or large, to many metals that have no magnetic order.", "Without a U, r²SCAN can turn an insulating sulfide or selenide with moments into a metal, as r²SCAN did GaV₄S₈ in our tests, though most such metals had no gap in HSE06 either."], "caution": "Some of these results are doubtful; see the notes after them.", "structure": {"cell": {"a": 6.159, "c": 10.532}, "sites": [["Co", "2b", 0, 0, 0], ["Co", "2c", "1/3", "2/3", 0.25], ["Co", "4f", "1/3", "2/3", 0.5051], ["Se", "12i", 0.0028, 0.3338, 0.1151]], "relaxed_in": "r²SCAN", "starting_structure": "a calculated one from the Open Quantum Materials Database"}, "values": {"magnetic_order": "antiferromagnetic", "kind_of_order_is_decided_in_this_method": true, "net_moment_μB_per_formula_unit": 0.0, "site_moments_μB": {"Co2": [2.0, -2.0], "Co3": [0.14, -0.14]}, "list_of_orders": [{"order": "the ground state's order (spins opposed in none of the Co2–Co2 pairs at 6.16 Å and all at 6.35 Å)", "energy_meV_per_magnetic_atom": -13.1}, {"order": "spins opposed in 2/3 of the Co2–Co2 pairs at 6.16 Å and 2/3 at 6.35 Å", "energy_meV_per_magnetic_atom": -2.0}, {"order": "parallel spins", "energy_meV_per_magnetic_atom": 0}, {"order": "no moments", "energy_meV_per_magnetic_atom": 504}]}, "ground_state": {"method": "r²SCAN", "program": "dft", "energy_above_hull_meV_per_atom": 15}, "notes_on_the_results": {"notes": ["By their coarse meshes of k-points, the list's energies can be several meV off.", "Spins are parallel out to 6.16 Å, and opposed in all of the Co2–Co2 pairs at 6.35 Å and in all at 8.85 Å. The spins form alternating (001) layers, 5.3 Å apart.", "This is the lowest state found from 58 collinear starts. The list's distances and energies, per magnetic atom, are from rougher runs with fewer k-points, on the structure relaxed from parallel spins. With the full k-points, and relaxed only where that promised a gain, this state lies 14.7 meV per magnetic atom below parallel spins. Relaxing this order promised next to no gain, so its structure is the one to which the parallel start relaxed. The atoms that count as magnetic here are 1/4 of the Co."]}}